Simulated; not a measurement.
{"formula": "TaAsO4", "space_group": "Pnna", "property": "elastic stiffness", "method": {"name": "r²SCAN, from the stresses under small strains with the atoms relaxed, at 0 K", "program": "dft", "known_error": "In our tests of r²SCAN on semiconductors and insulators without moments, the bulk modulus was typically 6% from the measured one (167 crystals), and the shear modulus 4%, mostly too high (57)."}, "notes": ["The values leave out spin–orbit coupling.", "The remaining notes are on the crystal's structure and ground state.", "In a wide-gap oxide of Ti, V, Nb, Ta, Mo or W, the gap in r²SCAN is typically 0 to 15% below the measured edge of absorption, by our tests."], "caution": "Some of these results are doubtful; see the notes after them.", "values": {"bulk_modulus_GPa": null, "shear_modulus_GPa": null, "young_modulus_GPa": null, "poisson_ratio": null, "elastically_stable": null, "elastic_constants_GPa": null, "density_g_per_cm3": 6.65}, "structure": {"cell": {"a": 5.454, "b": 11.711, "c": 5.003}, "sites": [["Ta", "4d", 0.1267, 0.25, 0.25], ["As", "4c", 0.25, 0, 0.6511], ["O", "8e", 0.088, 0.0899, 0.4153], ["O", "8e", 0.1463, 0.6999, 0.5077]], "relaxed_in": "r²SCAN", "starting_structure": "a calculated one from the Materials Project"}, "ground_state": {"method": "r²SCAN", "program": "dft", "energy_above_hull_meV_per_atom": 52, "magnetic_order": "none"}, "notes_on_the_results": {"notes": ["A strain of about 1% moves atoms by up to 0.32 Å, and that cell ends about 15 meV per atom below the relaxed crystal. So the crystal is unstable, or only a small barrier keeps it from a lower structure, and there are no reliable elastic constants. Atoms of the site As move furthest, one of them roughly along [110], under the strain ε₂ = +1%, ε₅ = −1.5% (x along a and y in the plane of a and b).", "A linear fit to the stresses all the same gives, in GPa, C₁₁ = 198, C₁₂ = 27.2, C₁₃ = 59.4, C₂₂ = 172, C₂₃ = 27.5, C₃₃ = 141, C₄₄ = 94.3, C₅₅ = 48.0, C₆₆ = −6.2 (atoms relaxed under strains of about 1%, x along a and y in the plane of a and b). By those the crystal would be mechanically unstable, but such a fit can't show that it is. These numbers may be far off, and don't count as results.", "That fit includes the lower structure's stress, so its numbers aren't this crystal's.", "The remaining notes are on the crystal's structure and ground state.", "Another structure of this formula, one built by analogy with a form of BiTaO₄, in space group P-1, lies 28 meV per atom below the crystal."]}, "run_times": {"this_property": ["r²SCAN relaxation in a fixed cell for the elastic constants, 6 runs (24 atoms, 60 k-points): from 74 s (7 steps) to 3.9 min (8 steps) on 4 vCPUs (Intel Xeon), summing to 13 min."]}}